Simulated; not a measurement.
{"step": "Pt(CH3)2(cod)* → Pt(CH3)2* + cod*", "abbreviations": {"cod": "1,5-cyclooctadiene, C8H12"}, "face": "Pt(111)", "about": "Part of a network of reactions for the thermal atomic layer deposition of Pt on itself. The slab was cut from the crystal at rev-vdW-DF2's lattice (a = 3.954 Å), and is 6.8 Å thick, with its lowest 50% of atoms held. In rev-vdW-DF2's tests of this slab with Cl, CO and an adatom, a finer k-mesh than the energies' moved an energy of adsorption by up to 0.02 eV (1.5%), a wider cell (where the site was the same) by 0.03 eV (1.7%), and more held layers by 0.04 eV (2.7%), where the percentages are of those energies' mean size.", "method": "Plane-wave PAW DFT in our DFT code. rev-vdW-DF2 made the structures and vibrations, from starts that learned potentials proposed, and r²SCAN+rVV10, optB88-vdW and RPBE are single points on those structures. optB88-vdW is close kin to rev-vdW-DF2, so their agreement shows little, and RPBE has no dispersion, so it binds large fragments too weakly. A star marks what is adsorbed. Each fragment is alone in its cell on a clean face, where a film that grows is crowded and rough. Energies are electronic, with no zero-point energy unless they say so. The slab is Pt100, with its lowest 50 atoms held, in a cell of 1.69 nm² by 27.5 Å, with a dipole correction. Its k-mesh is 2×2 shifted for structures and 2×2 shifted for energies, which are extrapolated from a Gaussian smearing of 0.2 eV. Each energy had a search for lower electronic states. rev-vdW-DF2's also tested for a magnet, and the other methods have spin only where it found one. Wavenumbers are with the slab held still, so by the reduced mass the stretch of a bond to one of its atoms is too low, by up to about half where that atom is much the lighter. Reactants and products are each at their lowest found, and apart, from runs that aren't among those timed here. For a metal complex that any cycle doses, a whole silane, H2, O2, O3 and N2O, that is only among the forms in which it lands from the gas. Free molecules and solids were relaxed in rev-vdW-DF2 too, in cells and meshes of their own, and each method has one cutoff for them and the slab. Atoms count as bonded within 1.22 times the sum of their covalent radii plus 0.1 Å, and hollows of different stacking aren't told apart.", "search": "The learned potential PET-MAD began 32 scans, and refined the lowest, which it also tried at 24 other places. Another learned potential climbed from 32 copies of the lowest tops. DFT tried 3 of the lowest paths, and a lower one may exist. Moves between sites and conformers are taken to be faster than the step. One calculator jumped between all these structures, which is the likely cause of any warning on its trajectory's energy.", "known_errors": ["Against 15 barriers of small molecules on Ru, Rh, Ir and NiAl, derived from measurements (three are those of functionals that match molecular beams, one of them RPBE), the mean absolute error was 0.41 eV (46% of the mean size) in rev-vdW-DF2, 0.50 (55%) in r²SCAN+rVV10, 0.35 (39%) in optB88-vdW and 0.16 (18%) in RPBE. On average rev-vdW-DF2 put the 7 from the gas 0.56 eV (77%) too low, the 5 splittings on the surface 0.29 eV (31%) too low and the 3 recombinations 0.28 eV (22%) too high. In rev-vdW-DF2, 29 differences between them of over 0.2 eV (0.87 on average) were 58% off, and 86% had the right sign. So rev-vdW-DF2 missed our pass mark (0.2 eV and 25%, with differences under 50% off and 85% right in sign). RPBE met it. Trends between faces are barely tested. No measured case had a halogen, a precursor or a large ligand, or was on Mo or a silicide.", "In all 26 whole reactions that were checked against tabulated enthalpies (of metal halides, carbonyls and RuO₄), all four methods put the way from the gaseous precursor to the film too far uphill, by a mean 1.6 to 1.9 eV a molecule (47% to 57% of the mean size). Their spread doesn't show this error, and how it's shared among the steps is unknown.", "A random 162 steps were searched again on PET-MAD alone, about three times as hard and from another seed. In rev-vdW-DF2 its top was over 0.1 eV lower (about 14% of a typical barrier) in 24, and that much higher in 11. Only 10 of the lower ones were converged saddles that lead to the products, and those were at most 0.5 eV lower.", "As a test of the program alone, VASP made r²SCAN+rVV10 single points on the same structures for 1099 steps of smaller fragments without spin. Its barriers differed from our DFT code's by a mean 0.004 eV (0.6% of their mean size), and by at most 0.03."], "outcome": "On the lowest proposed path DFT found no saddle, and its products relaxed straight back to the reactants. The path may rise further, so the barrier is a lower bound for it. The top is no stationary point: DFT relaxed it with its reacting coordinates held where PET-MAD's path was highest, and with springs on any other bond within the adsorbate that was about to part.", "top_above_the_reactants_eV": {"rev-vdW-DF2": 0.33, "r²SCAN+rVV10": 0.36, "optB88-vdW": 0.24, "RPBE": 0.02, "range": "0.34 eV, 143% of their mean size (0.12 eV without RPBE)"}, "top_above_the_free_molecule_eV": {"rev-vdW-DF2": -1.78, "r²SCAN+rVV10": -2.31, "optB88-vdW": -1.95, "RPBE": 0.39, "range": "2.70 eV, 168% of their mean size (0.53 eV without RPBE)", "signs": "differ, but only by RPBE's"}, "reaction_energy_eV": {"rev-vdW-DF2": -0.49, "r²SCAN+rVV10": -0.6, "optB88-vdW": -0.43, "RPBE": -0.66, "range": "0.23 eV, 42% of their mean size (0.17 eV without RPBE)", "signs": "agree"}, "rates": {"about": "By transition-state theory, at kT/h over the highest in free energy of the top and the two sides, with no tunnelling, diffusion or count of equivalent paths. Where two fragments meet, a constant is per site, and is to be multiplied by both coverages. The adsorbate's atoms vibrate harmonically on a rigid slab, with imaginary modes and those under 50 cm⁻¹ raised to that, which understates the entropy of what is loosely bound.", "°C": [200, 300, 400], "forward": {"rev-vdW-DF2_zero_point_change_to_the_top_eV": -0.04, "rev-vdW-DF2_prefactor_over_the_top_at_300_°C_per_s": "1.0e+14", "log10_rate_constant_per_s": {"rev-vdW-DF2": [10.9, 11.5, 12.0], "r²SCAN+rVV10": [10.5, 11.2, 11.7], "optB88-vdW": [11.9, 12.3, 12.6], "RPBE": [13.0, 13.1, 13.1], "range": [2.5, 1.9, 1.4], "range_without_RPBE": [1.4, 1.1, 0.9]}}, "backward": {"rev-vdW-DF2_zero_point_change_to_the_top_eV": 0.0, "rev-vdW-DF2_prefactor_over_the_top_at_300_°C_per_s": "2.3e+12", "log10_rate_constant_per_s": {"rev-vdW-DF2": [3.6, 5.1, 6.2], "r²SCAN+rVV10": [2.0, 3.8, 5.1], "optB88-vdW": [5.2, 6.4, 7.3], "RPBE": [3.9, 5.2, 6.2], "range": [3.2, 2.6, 2.2], "range_without_RPBE": [3.2, 2.6, 2.2]}}, "from_the_gas": {"about": "Of an ideal gas that is trapped at every collision, and then either leaves or takes this step, on 15 sites a nm².", "collisions_per_site_and_s_at_10_Pa": [4400.0, 4000.0, 3700.0], "log10_chance_per_collision": {"rev-vdW-DF2": [0.0, 0.0, 0.0], "r²SCAN+rVV10": [0.0, 0.0, 0.0], "optB88-vdW": [0.0, 0.0, 0.0], "RPBE": [-10.1, -9.2, -8.6], "range": [10.1, 9.2, 8.6], "range_without_RPBE": [0.0, 0.0, 0.0]}}}, "in_rev-vdW-DF2": {"apart": {"Pt(CH3)2(cod)*": "Pt to 3 Pt; C to 1 Pt (×2)", "Pt(CH3)2*": "Pt to 3 Pt", "cod*": "C to 1 Pt (×4)"}, "along_the_path": {"before": {"eV_against_the_top_on_the_structures_mesh": -0.31, "parting_Pt1–C12_Å": 2.26, "bonded": "Pt to 3 Pt; C to 1 Pt (×2)"}, "top": {"eV_against_the_top_on_the_structures_mesh": 0.0, "parting_Pt1–C12_Å": 3.14, "bonded": "Pt to 3 Pt; C to 1 Pt (×2)"}}, "at_the_top": {"bonds_to_the_slab_Å": {"Pt1–Pt(s)": [2.53, 2.76, 2.87], "C20–Pt(s)": [2.15], "C22–Pt(s)": [2.13]}, "own_bonds_Å": {"Pt1–C2": 2.05, "Pt1–C6": 2.06, "C10–C12": 1.35, "C12–C14": 1.51, "C14–C17": 1.56, "C17–C20": 1.51, "C20–C22": 1.51, "C22–C24": 1.53, "C10–C27": 1.49, "C24–C27": 1.53}, "bader_charge_e": 0.33, "bader_charges_e": {"Pt1": 0.21, "C2": -0.08, "C6": -0.09, "C10": -0.04, "C12": -0.04, "C14": 0.04, "C17": 0.03, "C20": -0.04, "C22": -0.05, "C24": 0.05, "C27": 0.02}, "work_function_eV": {"clean": 5.94, "with_it": 4.88}, "d_band_centre_of_the_bonded_atoms_when_clean_eV": -2.17, "largest_move_of_a_slab_atom_Å": 0.23, "wavenumbers_cm-1": "41i 39 54 66 87 92 102 115 120 127 144 153 172 184 227 230 235 303 311 359 403 483 520 540 571 600 658 673 734 768 780 782 795 800 811 857 884 920 958 974 977 994 1000 1034 1108 1128 1151 1170 1175 1201 1204 1241 1258 1268 1287 1303 1324 1340 1354 1358 1377 1385 1388 1391 1394 1404 1408 1445 1612 2608 2819 2866 2894 2916 2924 2928 2928 2948 2952 2965 2993 3007 3021 3026 3031 3037 3058", "structure_Å": "Pt1 0.00 0.00 2.15; C2 0.79 1.57 3.21; H3 0.35 2.50 2.84; H4 1.87 1.56 3.00; H5 0.58 1.44 4.28; C6 -1.66 0.28 3.34; H7 -2.14 1.23 3.05; H8 -2.33 -0.56 3.13; H9 -1.39 0.31 4.40; C10 1.87 -1.69 4.09; H11 2.38 -0.75 4.31; C12 0.63 -1.83 4.62; H13 0.29 -1.01 5.25; C14 -0.33 -2.98 4.48; H15 -1.20 -2.78 5.12; H16 0.10 -3.92 4.86; C17 -0.85 -3.18 3.02; H18 -1.94 -3.29 3.02; H19 -0.64 -2.24 2.48; C20 -0.27 -4.34 2.25; H21 -0.79 -5.28 2.51; C22 1.21 -4.61 2.18; H23 1.33 -5.71 2.17; C24 2.28 -4.10 3.15; H25 3.19 -4.65 2.88; H26 2.01 -4.47 4.16; C27 2.67 -2.63 3.26; H28 3.71 -2.59 3.64; H29 2.78 -2.19 2.23; Pt(s) 0.42 -1.73 0.04; Pt(s) -1.04 0.76 -0.03; Pt(s) 1.83 0.68 0.05; Pt(s) -0.94 -4.18 0.22; Pt(s) 1.80 -4.19 0.17"}}, "notes": ["Whatever has over nine atoms other than H is in a wider cell than the rest. Each energy is taken against its own cell's clean slab.", "In RPBE the reactant lies above the free molecule at this structure, so that method's rates here mean little."], "doubts": ["Some of these results are doubtful; see the notes after them."], "notes_on_the_results": {"doubts": ["On PET-MAD the molecule broke as it landed in 38 of 112 tries, so it probably also has a faster way to split than this one."]}, "run_times": ["a search for a fragment's poses with the learned potential PET-MAD (129 atoms): 2,549 s on 16 vCPUs (AMD EPYC).", "a search for a step's saddles with the learned potential PET-MAD (129 atoms): 2,948 s on 16 vCPUs (Intel Xeon).", "rev-vdW-DF2 search for a saddle and its ends in our DFT code, with the learned potential PET-MAD choosing the steps, 2 runs (129 atoms): 2,228 to 3,978 s each on 16 vCPUs (Intel Xeon).", "rev-vdW-DF2 relaxation of a slab in our DFT code (100 atoms): 124 s on 16 vCPUs (Intel Xeon).", "rev-vdW-DF2 single point on a slab in our DFT code, with a search for lower electronic states, 3 runs (100 to 129 atoms): 143 to 1,096 s each on 16 vCPUs (AMD EPYC, Intel Xeon).", "r²SCAN+rVV10 single point on a slab in our DFT code, with a search for lower electronic states, 2 runs (100 to 129 atoms): 306 to 358 s each on 16 vCPUs (AMD EPYC).", "optB88-vdW single point on a slab in our DFT code, with a search for lower electronic states, 2 runs (100 to 129 atoms): 60 to 178 s each on 16 vCPUs (AMD EPYC).", "RPBE single point on a slab in our DFT code, with a search for lower electronic states, 2 runs (100 to 129 atoms): 92 to 179 s each on 16 vCPUs (AMD EPYC, Intel Xeon).", "searches for saddles and their ends with a learned potential, and not DFT (129 atoms): 21 s on one shared H100.", "rev-vdW-DF2 force constants of an adsorbate by finite differences in our DFT code, 5 runs (129 atoms): 1,498 to 3,910 s each on 16 vCPUs (AMD EPYC, Intel Xeon)."]}